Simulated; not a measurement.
{"formula": "SiBr2F10", "space_group": "P2_1/c", "property": "band gap", "method": {"name": "HSE06, without phonons or spin–orbit coupling, but for the values that name the coupling", "program": "dft", "known_error": "In our tests on crystals of molecules or rare-gas atoms, HSE06's gap was 2 to 4.6 eV narrower than our G₀W₀'s and 3.8 narrower than one measured band gap, though 0.3 above one edge of absorption."}, "notes": ["Coordinates of k are in the reciprocal axes of the conventional cell."], "structure": {"cell": {"a": 4.937, "b": 12.602, "c": 6.264, "beta": 114.22}, "sites": [["Si", "2a", 0, 0, 0], ["Br", "4e", 0.3321, 0.1343, 0.6738], ["F", "4e", 0.0227, 0.1798, 0.4329], ["F", "4e", -0.0042, 0.0357, 0.7321], ["F", "4e", 0.2564, 0.5978, 0.5266], ["F", "4e", 0.2701, 0.0841, 0.1343], ["F", "4e", 0.4331, 0.714, 0.9036]], "relaxed_in": "r²SCAN+rVV10", "starting_structure": "a guess, made by putting other elements into another crystal's structure, and relaxing or resizing it with learned potentials"}, "values": {"band_gap_eV": 5.03, "gap_type": "indirect", "valence_top_at": "Γ", "conduction_bottom_at": "zone-boundary point k = (0.5, 0, 0)", "least_direct_gap_eV": 5.11, "least_direct_gap_at": "zone-boundary point k = (0.5, 0, 0)", "band_gap_with_spin_orbit_eV": 5.01}, "ground_state": {"method": "r²SCAN+rVV10", "program": "dft", "energy_above_hull_meV_per_atom": 2, "band_gap_eV": 3.63, "magnetic_order": "none"}, "notes_on_the_results": {"notes": ["The gap with spin–orbit coupling is HSE06's, less the 0.02 eV that the coupling takes from the gap in r²SCAN on this structure."]}, "run_times": {"this_property": ["HSE06 single point with band energies (26 atoms, 18 k-points, bands at 7 k-points): 32 s on 16 vCPUs (Intel Xeon).", "r²SCAN single point (26 atoms, 24 k-points): 18 s on 4 vCPUs (Intel Xeon).", "r²SCAN single point (26 atoms, 126 k-points): 19 s on 16 vCPUs (Intel Xeon).", "r²SCAN single point with band energies, 3 runs (26 atoms, 24 k-points): from 16 s (bands at 30 k-points) to 24 s (bands at 78 k-points) on 16 vCPUs (Intel Xeon), summing to 59 s.", "r²SCAN+SOC single point with band energies (26 atoms, 24 k-points, with a search for the band edges over many further k-points): 34 s on 16 vCPUs (Intel Xeon).", "Together these used 40 vCPU-minutes.", "Of these, the runs added for a study of the band edges with spin–orbit coupling (methods run: r²SCAN, r²SCAN+SOC) used 31 vCPU-minutes.", "A calculation may also rest on runs that weren't added for it."]}}